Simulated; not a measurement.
{"formula": "CdAsP", "space_group": "I2_12_12_1", "property": "Seebeck coefficient against doping and temperature", "of": {"carriers": "holes"}, "method": {"name": "Boltzmann equation at a constant relaxation time, on HSE06's bands with spin–orbit coupling, as our own script fitted them to its levels and r²SCAN's", "program": "The DFT code and BoltzTraP2 26.3.1", "known_error": "In our tests on 16 doped crystals with gaps under 1 eV in r²SCAN, it missed 66 measured coefficients by 20 μV/K in the median, and nine in ten by under 70."}, "notes": ["BoltzTraP2 interpolated the bands from 440 k-points that symmetry leaves distinct, and misses further points near the edges by about 1 meV.", "Each mass is that of one parabolic band with as many holes and the same conductivity or Seebeck coefficient.", "The values without an axis are for grains of all orientations side by side.", "While one sign of carrier conducts, the coefficient depends on how the relaxation time changes with energy, and not on its length. The second set of values has scattering in proportion to the density of states, which in doped crystals missed measurements by more, nearly always falling short, and sometimes had the wrong sign.", "The highest power factor is sought among the dopings of 10¹⁷ to 10²¹ per cm³ that give the coefficient the carriers' own sign, and leave the Fermi level within 0.5 eV of the gap.", "Doping only moves the Fermi level in the static crystal's bands, which is crude at 10²¹ per cm³. Phonon drag and polarons are left out, and whether the crystal can be so doped or so heated isn't calculated."], "caution": "Some of these results are doubtful; see the notes after them.", "values": {"net_doping_per_cm3": [1e+18, 1e+19, 1e+20, 1e+21], "seebeck_coefficient_microvolt_per_K": {"300 K": [512, 317, 141, 34], "600 K": [605, 408, 217, 67], "900 K": [650, 459, 265, 97]}, "seebeck_coefficient_with_scattering_by_density_of_states_microvolt_per_K": {"300 K": [433, 247, 103, 12], "600 K": [547, 351, 170, 24], "900 K": [572, 403, 211, 41]}, "seebeck_coefficient_by_axis_microvolt_per_K": {"a": {"300 K": [510, 315, 140, 34], "600 K": [603, 406, 215, 67], "900 K": [646, 458, 263, 97]}, "b": {"300 K": [514, 318, 139, 30], "600 K": [602, 404, 212, 60], "900 K": [646, 453, 258, 92]}, "c": {"300 K": [514, 319, 145, 37], "600 K": [612, 414, 224, 70], "900 K": [659, 466, 271, 100]}}, "conductivity_over_relaxation_time_1e18_per_ohm_m_s": {"300 K": [0.051, 0.51, 5.0, 46], "600 K": [0.05, 0.5, 5.0, 44], "900 K": [0.048, 0.48, 4.7, 40]}, "conductivity_over_relaxation_time_by_axis_1e18_per_ohm_m_s": {"a": {"300 K": [0.079, 0.78, 7.6, 68], "600 K": [0.075, 0.75, 7.4, 65], "900 K": [0.072, 0.71, 7.0, 60]}, "b": {"300 K": [0.034, 0.34, 3.3, 28], "600 K": [0.033, 0.33, 3.2, 26], "900 K": [0.03, 0.3, 3.0, 24]}, "c": {"300 K": [0.042, 0.42, 4.2, 43], "600 K": [0.042, 0.42, 4.2, 41], "900 K": [0.042, 0.42, 4.1, 38]}}, "undoped_seebeck_coefficient_microvolt_per_K": {"600 K": -375, "900 K": -276}, "undoped_seebeck_coefficient_with_scattering_by_density_of_states_microvolt_per_K": {"600 K": -856, "900 K": -592}, "undoped_seebeck_coefficient_by_axis_microvolt_per_K": {"a": {"600 K": -530, "900 K": -370}, "b": {"600 K": 18, "900 K": -79}, "c": {"600 K": -181, "900 K": -154}}, "undoped_conductivity_over_relaxation_time_1e18_per_ohm_m_s": {"600 K": 8e-05, "900 K": 0.0067}, "undoped_conductivity_over_relaxation_time_by_axis_1e18_per_ohm_m_s": {"a": {"600 K": 0.00015, "900 K": 0.012}, "b": {"600 K": 3.4e-05, "900 K": 0.003}, "c": {"600 K": 5.3e-05, "900 K": 0.0047}}, "undoped_carriers_of_each_sign_per_cm3": {"600 K": 510000000000000.0, "900 K": 4.3e+16}, "fermi_level_below_the_valence_band_top_eV": {"300 K": [-0.08, -0.02, 0.07, 0.3], "600 K": [-0.23, -0.1, 0.03, 0.29], "900 K": [-0.39, -0.21, -0.02, 0.26]}, "conductivity_mass_in_electron_masses": {"300 K": [0.55, 0.55, 0.56, 0.61], "600 K": [0.56, 0.56, 0.57, 0.64], "900 K": [0.59, 0.59, 0.6, 0.7]}, "seebeck_mass_in_electron_masses": {"300 K": [1.2, 1.2, 1.2, 1.1], "600 K": [1.2, 1.2, 1.2, 1.1], "900 K": [1.2, 1.2, 1.2, 1.2]}, "highest_power_factor_over_relaxation_time_1e10_W_per_m_K2_s": {"300 K": 10, "600 K": 27, "900 K": 44}, "doping_at_that_power_factor_per_cm3": {"300 K": 1e+20, "600 K": 3e+20, "900 K": 4e+20}, "seebeck_coefficient_at_that_power_factor_microvolt_per_K": {"300 K": 129, "600 K": 140, "900 K": 154}, "gap_of_these_bands_eV": 1.16}, "structure": {"cell": {"a": 4.594, "b": 7.627, "c": 8.175}, "sites": [["Cd", "4a", 0.1351, 0, 0.25], ["As", "4b", 0.25, 0.5579, 0], ["P", "4c", 0, 0.25, 0.6711]], "relaxed_in": "r²SCAN", "starting_structure": "a calculated one from the Materials Project"}, "ground_state": {"method": "r²SCAN", "program": "dft", "energy_above_hull_meV_per_atom": 30, "magnetic_order": "none"}, "notes_on_the_results": {"notes": ["The bands are r²SCAN's, corrected by a fit to HSE06's own levels at 44 k-points. Near the edges the fit misses a point that is left out of it by about 3 meV, on average.", "The bands have a gap of 1.16 eV, against a gap of 0.83 eV in r²SCAN with spin–orbit coupling.", "Within 0.3 eV of their top, the valence bands have maxima at the zone-boundary point k = (0, 0, 1) (one valley), at a point near k = (0.28, 0, 0.01) (2 valleys, in one spin–orbit branch, 0.01 eV lower) and at a point near k = (0.27, 0, 0) (2 valleys, in one spin–orbit branch, 0.03 eV lower). Here k is in the reciprocal axes of the conventional cell. Valleys with a barrier of under 15 meV between them count as one. Where the coupling parts the spins, a valley that is named for a point may lie beside it.", "At 900 K and light doping, the undoped crystal's own electrons and holes shrink the second set's values, which then hang on the gap.", "The undoped values hang on the gap, and the coefficient above all on the assumption that electrons and holes have the same relaxation time. At 600 and 900 K they hold only for a perfect crystal, since a real one's defects can outnumber so few carriers. At 600 K the coefficient can be tens of μV/K off, since the sums count no state over 18 kT from the Fermi level. At 300 K the gap is too wide for the sums to give them.", "The remaining notes are on the crystal's structure and ground state.", "At its size, the gap in r²SCAN is typically 20 to 40% too narrow, by our tests, and can be under half the real one."]}, "run_times": {"this_property": ["r²SCAN+SOC single point with band energies, 6 runs (6 atoms, 144 k-points): from 10 s (bands at 12 k-points) to 25 s (bands at 151 k-points) on 16 vCPUs (AMD EPYC), summing to 1.8 min.", "r²SCAN+SOC single point with band energies, 3 runs (6 atoms, 144 k-points): from 22 s (bands at 4 k-points) to 28 s (bands at 11 k-points) on 4 vCPUs (AMD EPYC), summing to 73 s.", "Gaussian-process model of a hybrid's correction to the bands, 3 runs: 1 to 2 s each on 4 vCPUs (Intel Xeon), summing to 5 s.", "HSE06+SOC single point with band energies, 2 runs (6 atoms, 45 k-points, light settings): 74 s (bands at 18 k-points) and 77 s (bands at 14 k-points) on 16 vCPUs (AMD EPYC).", "BoltzTraP2, band interpolation and Boltzmann transport (6 atoms, 10 bands, 440 irreducible k-points): 20 s on 4 vCPUs (Intel Xeon).", "BoltzTraP2, band interpolation and search for valleys (6 atoms, 10 bands, 440 irreducible k-points): 16 s on 4 vCPUs (Intel Xeon).", "Together these used 77 vCPU-minutes."]}}